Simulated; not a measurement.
{"formula": "Na3EuF7", "space_group": "Cm", "property": "band gap", "method": {"name": "HSE06, without phonons or spin–orbit coupling", "program": "dft", "known_error": "We have no test on trivalent europium, whose empty 4f level may set the gap, and in our tests on three chalcogenides of divalent europium, whose gaps start from 4f levels, HSE06 was 1 to 1.5 eV narrower than the measured gap."}, "notes": ["The least direct gap is taken within one spin.", "HSE06 with spin–orbit coupling isn't set up here for magnets.", "Spin–orbit coupling, which is left out, splits a partly filled f shell, and may change this gap markedly.", "Coordinates of k are in the reciprocal axes of the conventional cell.", "The remaining notes are on the crystal's structure and ground state.", "r²SCAN puts Eu's filled 4f levels too high, which narrows the gap of a compound of divalent Eu or closes it, and its volume can be 5% too small. It also binds trivalent Eu too weakly, by about 0.6 eV for each Eu atom beyond its usual error, in our test against measurement.", "r²SCAN can choose the wrong magnetic order, or give one to a crystal that really has none."], "caution": "The crystal's structure or ground state is in some doubt; see the notes after the results.", "structure": {"cell": {"a": 7.928, "b": 7.501, "c": 6.59, "beta": 126.41}, "sites": [["Na", "2a", 0, 0, 0], ["Na", "4b", -0.0012, 0.2703, 0.5399], ["Eu", "2a", 0.4558, 0, 0.002], ["F", "2a", 0.1017, 0, 0.7411], ["F", "2a", 0.3577, 0, 0.2623], ["F", "2a", 0.6676, 0, 0.89], ["F", "4b", 0.1235, 0.2831, 0.2622], ["F", "4b", 0.3556, 0.2331, 0.761]], "relaxed_in": "r²SCAN", "starting_structure": "a calculated one from the Alexandria database"}, "values": {"band_gap_eV": 1.21, "gap_type": "indirect", "valence_top_at": "zone-boundary point k = (0, 0, 0.5)", "conduction_bottom_at": "zone-boundary point k = (0, 1, 0)", "least_direct_gap_eV": 1.38, "least_direct_gap_at": "zone-boundary point k = (0, 0, 0.5)", "band_gap_with_spin_orbit_eV": null}, "ground_state": {"method": "r²SCAN", "program": "dft", "energy_above_hull_meV_per_atom": 34, "band_gap_eV": 0.36, "magnetic_order": "ferromagnetic"}, "notes_on_the_results": {"notes": ["Both edges belong to the majority spin.", "The remaining notes are on the crystal's structure and ground state.", "Its Eu has a moment of about 6 μB, which marks it as trivalent, or nearly so. The real trivalent ion has no moment in its ground state, since its orbital moment, which is left out here, cancels its spin. r²SCAN also puts its one empty majority-spin 4f level at or just above the Fermi level, which closes any real gap or makes it far too narrow."]}, "run_times": {"this_property": ["HSE06 single point with band energies (11 atoms, 48 k-points, bands at 4 k-points, spin-polarised): 50 s on 16 vCPUs (Intel Xeon)."]}}